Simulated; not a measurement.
{"formula": "Cs3CuF6", "space_group": "C2/m", "property": "orbital make-up of the electronic states", "method": {"name": "r²SCAN, with Löwdin's projections of the states", "program": "our DFT code", "known_error": "In our tests on 61 crystals, our DFT code and VASP agreed within 0.05 eV on a centre and 1 point on a share nine times in ten, but another choice of orbitals often changes a share by 10 to 60% of itself, and typically moves a centre by 0.1 eV, or by 0.3 for an early metal's d and 0.7 for a metal's p."}, "notes": ["Our DFT code projects the states on free atoms' orbitals, made orthogonal by Löwdin's method, and our own script averages over energy, so counts and shares are approximate.", "A shell's centre is the mean energy of the middle 80% of its filled states, over all its element's atoms, and its marks are the means around their 10% and 90% points. Its count includes its share of the bonds, so a formally empty shell has one too.", "What a shell has below the lowest energy that is counted, as in the 2s bands of N, O and F, is left out, so its count can be short.", "Energies are from the valence-band top, and states are counted down to −12 eV, or −17 for Cs 5p. A shell may have gaps between its marks, so its centre is a mean and needn't be a level. Weight in a distant band can pull a mark far out, and the centre too.", "The shares of the highest filled and the lowest empty state are means over any states that are degenerate with them. Those within 0.3 eV can differ, since a flatter band nearby can outweigh that state.", "The rest of the states lies in shells that aren't named, such as most elements' outer s, or in no orbital, as between the atoms. Most metals' empty p shells aren't projected on, so their neighbours' counts and shares take in part of that weight.", "The empty d shell of Cs isn't projected on, so the other atoms' shares take in part of that weight.", "These states are calculated without spin–orbit coupling, which would split Cs 5p.", "The remaining notes are on the crystal's structure and ground state.", "r²SCAN can choose the wrong magnetic order, or give one to a crystal that really has none."], "caution": "The crystal's structure or ground state is in some doubt; see the notes after the results.", "values": {"filled_shells": {"Cs 5p": {"electrons_per_atom": 5.9, "centre_eV": -5.46, "lower_mark_eV": -6.0, "upper_mark_eV": -4.1}, "Cu 3d": {"electrons_per_atom": 8.7, "centre_eV": -2.94, "lower_mark_eV": -5.0, "upper_mark_eV": -0.6}, "F 2p": {"electrons_per_atom": 5.7, "centre_eV": -1.62, "lower_mark_eV": -3.9, "upper_mark_eV": -0.7}}, "shares_within_0.3_eV_of_the_valence_band_top_percent": {"F 2p": 68, "Cu 3d": 27, "the rest": 5}, "shares_within_0.3_eV_of_the_conduction_band_bottom_percent": {"Cu 3d": 57, "F 2p": 40, "the rest": 4}, "shares_of_the_highest_filled_state_percent": {"F 2p": 69, "Cu 3d": 26, "the rest": 5}, "shares_of_the_lowest_empty_state_percent": {"Cu 3d": 57, "F 2p": 39, "the rest": 4}}, "structure": {"cell": {"a": 11.374, "b": 6.51, "c": 6.72, "beta": 124.85}, "sites": [["Cs", "2a", 0, 0, 0], ["Cs", "4i", 0.2451, 0, 0.7422], ["Cu", "2d", 0, 0.5, 0.5], ["F", "4i", 0.3003, 0, 0.2522], ["F", "8j", 0.0276, 0.2937, 0.3304]], "relaxed_in": "r²SCAN", "starting_structure": "a calculated one from the Alexandria database"}, "ground_state": {"method": "r²SCAN", "program": "our DFT code", "energy_above_hull_meV_per_atom": 0, "magnetic_order": "antiferromagnetic"}, "notes_on_the_results": {"notes": ["The highest energy at which Cs 5p holds most of the states is −5.03 eV, and the next band begins 0.15 eV above that.", "The remaining notes are on the crystal's structure and ground state.", "The crystal's relaxation began in space group P-1 with 10 atoms in the primitive cell, and ended within 0.03 Å of the higher symmetry of space group C2/m.", "Without a U, the gap in r²SCAN of a compound with moments on an open d shell can be several times too narrow."]}, "run_times": {"this_property": ["Our DFT code, r²SCAN single point with density of states (20 atoms, 75 k-points, 600-point k-mesh for the density of states, spin-polarised): 1.9 min on 16 vCPUs (AMD EPYC)."]}}